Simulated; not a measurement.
{"series": "Responses to fields and strains: ZrO2 with 1 Zn on cation sites and 1 anion vacancy, in a cell of 32 formula units, as a (001) film", "what_changes": "the strain", "about": "These values are gathered from the members' own records, and the series may have further members that aren't given here. A pair of members is compared in the methods that have both. The methods disagree on it if two put it in opposite orders, each by more than any stated margin, and it's otherwise too close to tell if one is within that margin. Signs are counted likewise. A percentage is null where the mean size is within the margin. Agreement between methods doesn't show that they're right.", "quantities": [{"quantity": "the polar phase's static permittivity normal to the film", "methods_and_checks": ["DFT, for one domain at 0 K, from structures that the learned potential PET-MAD proposed. Each functional has its own relaxations. Against measurements, the static permittivity of stress-free cells in r²SCAN+rVV10 had errors of −31 to +145% (8 values) in HfO2 and its alloys and −11 to +27% (6 values) in ZrO2 and its alloys."], "members": [{"member": "-2%", "r²SCAN+rVV10": 29.5, "r²SCAN": 29.0, "PBEsol": 29.8, "LDA": 29.0}, {"member": "0%", "r²SCAN+rVV10": 27.8, "r²SCAN": 28.5, "PBEsol": 28.5, "LDA": 26.9}, {"member": "2%", "r²SCAN+rVV10": 29.4, "r²SCAN": 30.7, "PBEsol": 30.3, "LDA": 27.8}], "agreement": {"margin": 0.3, "all methods": {"on_each_member's_sign": {"agree": 3, "disagree": 0}, "on_each_pair's_order": {"agree": 2, "disagree": 1}}, "r²SCAN against r²SCAN+rVV10": {"on_each_member's_sign": {"agree": 3, "disagree": 0}, "on_each_pair's_order": {"agree": 2, "disagree": 0, "too_close_to_tell": 1}, "mean_difference": 0.5, "mean_absolute_difference_as_percent_of_the_mean_size": 2.9, "mean_absolute_difference_in_changes_between_members_as_percent_of_their_mean_size": 105.9}, "PBEsol against r²SCAN+rVV10": {"on_each_member's_sign": {"agree": 3, "disagree": 0}, "on_each_pair's_order": {"agree": 2, "disagree": 0, "too_close_to_tell": 1}, "mean_difference": 0.633, "mean_absolute_difference_as_percent_of_the_mean_size": 2.2, "mean_absolute_difference_in_changes_between_members_as_percent_of_their_mean_size": 35.3}, "LDA against r²SCAN+rVV10": {"on_each_member's_sign": {"agree": 3, "disagree": 0}, "on_each_pair's_order": {"agree": 2, "disagree": 0, "too_close_to_tell": 1}, "mean_difference": -1.0, "mean_absolute_difference_as_percent_of_the_mean_size": 3.5, "mean_absolute_difference_in_changes_between_members_as_percent_of_their_mean_size": 64.7}}}, {"quantity": "the polar phase's e33, in C/m²", "methods_and_checks": ["DFT, for one domain at 0 K, from structures that the learned potential PET-MAD proposed. Each functional has its own relaxations. Signs are for an axis along the polarisation, as counted from the fluorite structure. This quantity wasn't checked against measurements in HfO2 or ZrO2."], "members": [{"member": "-2%", "r²SCAN+rVV10": -0.88, "r²SCAN": -0.68, "PBEsol": -0.84, "LDA": -1.15}, {"member": "0%", "r²SCAN+rVV10": -1.51, "r²SCAN": -1.31, "PBEsol": -1.42, "LDA": -1.67}, {"member": "2%", "r²SCAN+rVV10": -2.05, "r²SCAN": -1.93, "PBEsol": -1.98, "LDA": -2.14}], "agreement": {"margin": 0.015, "all methods": {"on_each_member's_sign": {"agree": 3, "disagree": 0}, "on_each_pair's_order": {"agree": 3, "disagree": 0}}, "r²SCAN against r²SCAN+rVV10": {"on_each_member's_sign": {"agree": 3, "disagree": 0}, "on_each_pair's_order": {"agree": 3, "disagree": 0}, "mean_difference": 0.173, "mean_absolute_difference_as_percent_of_the_mean_size": 11.7, "mean_absolute_difference_in_changes_between_members_as_percent_of_their_mean_size": 6.8}, "PBEsol against r²SCAN+rVV10": {"on_each_member's_sign": {"agree": 3, "disagree": 0}, "on_each_pair's_order": {"agree": 3, "disagree": 0}, "mean_difference": 0.0667, "mean_absolute_difference_as_percent_of_the_mean_size": 4.5, "mean_absolute_difference_in_changes_between_members_as_percent_of_their_mean_size": 4.3}, "LDA against r²SCAN+rVV10": {"on_each_member's_sign": {"agree": 3, "disagree": 0}, "on_each_pair's_order": {"agree": 3, "disagree": 0}, "mean_difference": -0.173, "mean_absolute_difference_as_percent_of_the_mean_size": 11.7, "mean_absolute_difference_in_changes_between_members_as_percent_of_their_mean_size": 15.4}}}, {"quantity": "the polar phase's d33 with its plane clamped, in pm/V", "methods_and_checks": ["DFT, for one domain at 0 K, from structures that the learned potential PET-MAD proposed. Each functional has its own relaxations. Signs are for an axis along the polarisation, as counted from the fluorite structure. This quantity wasn't checked against measurements in HfO2 or ZrO2."], "members": [{"member": "-2%", "r²SCAN+rVV10": -2.21, "r²SCAN": -1.72, "PBEsol": -2.2, "LDA": -2.85}, {"member": "0%", "r²SCAN+rVV10": -4.1, "r²SCAN": -3.52, "PBEsol": -3.98, "LDA": -4.53}, {"member": "2%", "r²SCAN+rVV10": -6.03, "r²SCAN": -5.74, "PBEsol": -6.06, "LDA": -6.35}], "agreement": {"margin": 0.05, "all methods": {"on_each_member's_sign": {"agree": 3, "disagree": 0}, "on_each_pair's_order": {"agree": 3, "disagree": 0}}, "r²SCAN against r²SCAN+rVV10": {"on_each_member's_sign": {"agree": 3, "disagree": 0}, "on_each_pair's_order": {"agree": 3, "disagree": 0}, "mean_difference": 0.453, "mean_absolute_difference_as_percent_of_the_mean_size": 11.0, "mean_absolute_difference_in_changes_between_members_as_percent_of_their_mean_size": 7.6}, "PBEsol against r²SCAN+rVV10": {"on_each_member's_sign": {"agree": 3, "disagree": 0}, "on_each_pair's_order": {"agree": 3, "disagree": 0}, "mean_difference": 0.0333, "mean_absolute_difference_as_percent_of_the_mean_size": 1.3, "mean_absolute_difference_in_changes_between_members_as_percent_of_their_mean_size": 3.9}, "LDA against r²SCAN+rVV10": {"on_each_member's_sign": {"agree": 3, "disagree": 0}, "on_each_pair's_order": {"agree": 3, "disagree": 0}, "mean_difference": -0.463, "mean_absolute_difference_as_percent_of_the_mean_size": 11.3, "mean_absolute_difference_in_changes_between_members_as_percent_of_their_mean_size": 8.4}}}, {"quantity": "the monoclinic phase's static permittivity normal to the film, with its long axis (when stress-free) along the film's normal and its twofold axis in the film's plane", "methods_and_checks": ["DFT, for one domain at 0 K, from structures that the learned potential PET-MAD proposed. Each functional has its own relaxations. Against measurements, the static permittivity of stress-free cells in r²SCAN+rVV10 had errors of −31 to +145% (8 values) in HfO2 and its alloys and −11 to +27% (6 values) in ZrO2 and its alloys."], "members": [{"member": "-2%", "r²SCAN+rVV10": 16.1, "r²SCAN": 16.3, "PBEsol": 16.6, "LDA": 15.8}, {"member": "0%", "r²SCAN+rVV10": 16.5, "r²SCAN": 17.0, "PBEsol": 17.2, "LDA": 16.2}], "agreement": {"margin": 0.2, "all methods": {"on_each_member's_sign": {"agree": 2, "disagree": 0}, "on_each_pair's_order": {"agree": 1, "disagree": 0}}, "r²SCAN against r²SCAN+rVV10": {"on_each_member's_sign": {"agree": 2, "disagree": 0}, "on_each_pair's_order": {"agree": 1, "disagree": 0}, "mean_difference": 0.35, "mean_absolute_difference_as_percent_of_the_mean_size": 2.1, "mean_absolute_difference_in_changes_between_members_as_percent_of_their_mean_size": 75.0}, "PBEsol against r²SCAN+rVV10": {"on_each_member's_sign": {"agree": 2, "disagree": 0}, "on_each_pair's_order": {"agree": 1, "disagree": 0}, "mean_difference": 0.6, "mean_absolute_difference_as_percent_of_the_mean_size": 3.7, "mean_absolute_difference_in_changes_between_members_as_percent_of_their_mean_size": 50.0}, "LDA against r²SCAN+rVV10": {"on_each_member's_sign": {"agree": 2, "disagree": 0}, "on_each_pair's_order": {"agree": 1, "disagree": 0}, "mean_difference": -0.3, "mean_absolute_difference_as_percent_of_the_mean_size": 1.8, "mean_absolute_difference_in_changes_between_members_as_percent_of_their_mean_size": 0.0}}}]}